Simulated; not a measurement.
{"formula": "Ba2LaRuO6", "space_group": "C2/m", "property": "phonon spectrum", "method": {"name": "harmonic phonons by finite displacements in r²SCAN", "program": "The DFT code for the forces and phonopy 4.13 for the dynamical matrices, with our own scripts for the force constants, their interpolation and the sums", "known_error": "In our tests of r²SCAN on magnetic insulators, mostly with a U, the highest optical frequency at Γ, without any longitudinal shift, was typically 1% from the measured one and at worst 35% (17 crystals), and the entropy, which lacks the spins' part, up to 22% too low (4). Those tests had phonopy's usual interpolation, and not this one, which hasn't been tested against measurement. It's least sure for the softest sound waves, which it can make too stiff or too soft, and so for the displacements, above all in layers, chains or molecules."}, "notes": ["The force constants are from frozen waves at 6 distinct wavevectors, on a superlattice that is at least 12 Å across.", "The LO–TO splitting is from Born charges and ε∞ found by perturbation theory with PBEsol+U, on the crystal as relaxed in PBEsol+U, with a U of 3.5 eV on Ru, so the longitudinal modes and the highest frequency are less sure than the rest.", "The sums over the modes are given whether or not the crystal survives to each temperature, and leave out anharmonicity, thermal expansion and the spins' part.", "An instability between the calculated wavevectors could be missed, as could a weak one to a uniform strain.", "The Debye temperature is that of a Debye spectrum with the same mean frequency, and can lie far from the usual one, which rests on the sound waves.", "Wavevectors q are in the reciprocal axes of the conventional cell.", "The remaining notes are on the crystal's structure and ground state.", "r²SCAN can choose the wrong magnetic order, or give one to a crystal that really has none."], "caution": "The crystal's structure or ground state is in some doubt; see the notes after the results.", "structure": {"cell": {"a": 10.446, "b": 6.027, "c": 6.098, "beta": 125.24}, "sites": [["Ba", "4i", 0.2477, 0, 0.7443], ["La", "2a", 0, 0, 0], ["Ru", "2d", 0, 0.5, 0.5], ["O", "4i", 0.2738, 0, 0.2219], ["O", "8j", 0.0278, 0.2709, 0.3029]], "relaxed_in": "r²SCAN", "starting_structure": "a measured one from the Crystallography Open Database"}, "values": {"has_imaginary_modes": false, "highest_frequency_cm-1": 741, "optical_frequencies_at_gamma_cm-1": [44, 53, 95, 95, 98, 101, 102, 113, 143, 175, 177, 181, 227, 241, 262, 337, 342, 344, 345, 349, 357, 488, 488, 496, 518, 523, 741], "frequencies_at_zone_boundary_cm-1": {"q = (1, 0, 0)": [34, 60, 60, 75, 80, 103, 105, 109, 114, 118, 160, 174, 184, 188, 190, 241, 260, 271, 312, 329, 355, 365, 392, 407, 483, 488, 506, 523, 655, 716], "q = (0, 0, 1/2)": [45, 67, 74, 74, 76, 86, 94, 129, 129, 142, 144, 167, 169, 182, 189, 216, 271, 279, 325, 334, 342, 345, 387, 406, 507, 511, 513, 518, 712, 713], "q = (1/2, 1/2, 0)": [55, 69, 76, 77, 82, 90, 111, 128, 134, 145, 146, 167, 169, 180, 184, 242, 262, 273, 327, 340, 345, 351, 377, 398, 507, 510, 516, 519, 710, 713], "q = (1, 0, 1/2)": [57, 63, 74, 76, 82, 84, 90, 123, 135, 143, 151, 166, 169, 182, 188, 219, 265, 279, 331, 334, 341, 347, 384, 407, 508, 510, 513, 518, 711, 713], "q = (1/2, 1/2, 1/2)": [61, 62, 68, 71, 73, 90, 105, 108, 119, 131, 176, 177, 177, 181, 188, 246, 255, 269, 315, 321, 356, 360, 390, 408, 484, 487, 504, 529, 660, 717]}, "dispersion_cm-1": {"(ζ, 0, 0)": {"ζ = 0": [0, 0, 0, 44, 53, 95, 95, 98, 101, 112, 117, 143, 175, 181, 227, 231, 241, 264, 337, 344, 345, 349, 357, 371, 488, 496, 518, 523, 652, 741], "ζ = 1/2*": [19, 45, 68, 82, 88, 89, 98, 102, 109, 111, 132, 169, 181, 186, 193, 236, 256, 263, 322, 334, 354, 364, 372, 392, 492, 502, 510, 523, 663, 733], "ζ = 1": [34, 60, 60, 75, 80, 103, 105, 109, 114, 118, 160, 174, 184, 188, 190, 241, 260, 271, 312, 329, 355, 365, 392, 407, 483, 488, 506, 523, 655, 716]}, "(0, ζ, 0)": {"ζ = 0": [0, 0, 0, 44, 53, 95, 95, 101, 102, 113, 116, 143, 177, 181, 223, 231, 247, 262, 342, 344, 345, 349, 357, 365, 488, 496, 518, 523, 658, 741], "ζ = 1/2*": [54, 63, 74, 78, 88, 94, 103, 118, 133, 145, 147, 162, 166, 187, 188, 253, 260, 263, 327, 336, 347, 347, 389, 393, 497, 503, 518, 518, 689, 719], "ζ = 1": [34, 60, 60, 75, 80, 103, 105, 109, 114, 118, 160, 174, 184, 188, 190, 241, 260, 271, 312, 329, 355, 365, 392, 407, 483, 488, 506, 523, 655, 716]}, "(0, 0, ζ)": {"ζ = 0": [0, 0, 0, 44, 53, 95, 95, 98, 101, 104, 122, 143, 175, 178, 227, 239, 241, 263, 337, 343, 344, 349, 357, 376, 488, 491, 518, 523, 658, 741], "ζ = 1/4*": [41, 46, 73, 74, 83, 84, 92, 103, 111, 116, 117, 152, 174, 178, 223, 227, 255, 270, 329, 338, 346, 349, 372, 392, 495, 499, 518, 523, 675, 737], "ζ = 1/2": [45, 67, 74, 74, 76, 86, 94, 129, 129, 142, 144, 167, 169, 182, 189, 216, 271, 279, 325, 334, 342, 345, 387, 406, 507, 511, 513, 518, 712, 713]}}, "density_of_states": {"bin_width_cm-1": 40, "percent_of_modes": [1, 13, 13, 10, 11, 2, 9, 1, 12, 5, 2, 0, 11, 2, 0, 0, 2, 4, 1]}, "mean_frequency_cm-1": 270, "mean_frequency_by_element_cm-1": {"Ba": 88, "La": 151, "Ru": 263, "O": 352}, "debye_temperature_of_the_mean_frequency_K": 518, "widest_gap_cm-1": 123, "branch_groups": [{"branches": 18, "range_cm-1": [0, 280], "kinetic_energy_percent": {"O": 42, "Ba": 33, "La": 16}}, {"branches": 6, "range_cm-1": [312, 408], "kinetic_energy_percent": {"O": 80, "Ru": 19}}, {"branches": 4, "range_cm-1": [483, 529], "kinetic_energy_percent": {"O": 94}}, {"branches": 2, "range_cm-1": [652, 741], "kinetic_energy_percent": {"O": 96}}], "zero_point_energy_meV_per_atom": 50.2, "vibrational_free_energy_meV_per_atom": {"50 K": 50, "100 K": 47, "200 K": 32, "298 K": 8, "600 K": -104, "1000 K": -309}, "vibrational_entropy_J_per_K_mol_atoms": {"50 K": 3.1, "100 K": 9.0, "200 K": 19.3, "298 K": 27.1, "600 K": 42.9, "1000 K": 55.3}, "isochoric_heat_capacity_J_per_K_mol_atoms": {"50 K": 5.8, "100 K": 11.6, "200 K": 18.0, "298 K": 21.0, "600 K": 23.8, "1000 K": 24.5}, "isochoric_specific_heat_at_298_K_J_per_g_K": 0.343, "mean_on_site_force_constant_N_per_m": {"Ba": 76, "La": 222, "Ru": 528, "O": 147}, "rms_displacement_along_one_axis_at_298_K_Å": {"Ba": 0.1, "La": 0.072, "Ru": 0.061, "O": 0.116}, "rms_displacement_along_one_axis_at_0_K_Å": {"Ba": 0.04, "La": 0.032, "Ru": 0.03, "O": 0.066}, "rms_displacement_by_axis_at_298_K_Å": {"Ba": {"a": 0.097, "b": 0.105, "c": 0.096}, "La": {"a": 0.072, "b": 0.073, "c": 0.069}, "Ru": {"a": 0.061, "b": 0.062, "c": 0.059}, "O": {"a": 0.113, "b": 0.122, "c": 0.112}}}, "ground_state": {"method": "r²SCAN", "program": "dft", "energy_above_hull_meV_per_atom": 0, "magnetic_order": "antiferromagnetic"}, "notes_on_the_results": {"notes": ["For the interpolation, each force constant, apart from the dipoles' part, which is summed by Ewald's method, is shared among its pair's periodic images, with weights that fall as the seventh power of their distance, and the shares are then adjusted to meet Born and Huang's conditions of rotational invariance and zero stress. That leaves the modes at the superlattice's own wavevectors as they were calculated.", "The optical frequencies at Γ are without the shift of the longitudinal modes, which takes none above the highest.", "The zone's boundary is listed only where a wave doubles the cell. The softest mode there has 57% of its kinetic energy on Ba and 43% on O. O moves furthest.", "The forces are those of its calculated antiferromagnetic order at 0 K.", "The dispersion's lines are in the reciprocal axes of the conventional cell, and run from Γ up to the wave that doubles the primitive cell. A point with * is interpolated, which is least sure for the lowest branches, and can make a real mode imaginary, or an imaginary one real. At ζ = 0 the longitudinal modes have their shift for that direction.", "The remaining notes are on the crystal's structure and ground state.", "The crystal's relaxation began in space group P-1 with 10 atoms in the primitive cell, and ended within 0.03 Å of the higher symmetry of space group C2/m.", "Without a U, the gap in r²SCAN of a compound with moments on an open d shell can be several times too narrow.", "The ground state leaves out spin–orbit coupling, which is strong on Ru, and can change or remove the moments, and with them the order and any gap."]}, "run_times": {"this_property": ["r²SCAN single point, 85 runs (spin-polarised): from 17 s (20 atoms, 96 k-points) to 2.0 min (40 atoms, 48 k-points) on 16 vCPUs, summing to 53 min.", "PBEsol+U single point (20 atoms, 36 k-points, spin-polarised): 18 s on 4 vCPUs (AMD EPYC).", "PBEsol+U relaxation, 2 runs (20 atoms, spin-polarised): 16 s (36 k-points, 6 steps) and 19 s (120 k-points, 2 steps) on 16 vCPUs (AMD EPYC).", "PBEsol+U single point with band energies, 3 runs (20 atoms, 120 k-points, spin-polarised): from 18 s (bands at 30 k-points) to 33 s (bands at 131 k-points) on 16 vCPUs (AMD EPYC), summing to 69 s.", "PBEsol+U DFPT permittivity and Born charges with their ground state (20 atoms, 72 k-points, 288-point k-mesh for the field's response in a reduced basis, spin-polarised): 6.5 min on 32 vCPUs (AMD EPYC).", "phonopy, phonon spectrum and thermal properties from given force constants (10 atoms): 4 s on 4 vCPUs (Intel Xeon).", "phonopy, phonon spectrum and thermal properties from given force constants (10 atoms): 40 s on 1 vCPU (Intel Xeon).", "phonopy, phonon density of states from given force constants (10 atoms): 17 s on 1 vCPU (Intel Xeon).", "phonopy, phonon dispersion from given force constants (10 atoms): 1 s on 1 vCPU (Intel Xeon).", "Together these used 18 vCPU-hours."]}}